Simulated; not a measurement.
{"material": "amorphous SiO₂/largely crystalline HfO₂ with an oxide layer of Pa", "family": "dipole layers between amorphous silica and largely crystalline hafnia", "design": {"dopant": "Pa", "codopant": null, "share": 50}, "added_cations_1e14_per_cm2": {"Pa": 7.26}, "method": "Learned potentials made this structure. NEP89 quenched the two films, and PET-MAD relaxed them, and then, with every mass set to 25 u, melted the middle of the stack at 5000 K, held it at 3200 K for 4.5 ps, cooled it to 1400 K in 9 ps and then to 100 K, and relaxed it. r²SCAN at 500 eV (PAW, Γ point, dipole correction) then relaxed it for up to 12 steps, towards 0.12 eV/Å. Atoms tagged 0 stayed where the potentials put them, and those tagged 2 moved as one body. The undoped stacks' and crystalline oxides' values were calculated beforehand in the DFT code, with the same PAW files. A threshold shift is the vacuum step of a blank, which is the same stack with a layer of HfO₂, less this stack's.", "check_against_measurements": "This method missed its check: for six elements, differences between mean shifts were 0.32 V off, where 0.25 was allowed and predicting no change gives 0.44. That supports a large change's direction, and not its size. The other quantities are unchecked. No measured shift was compared for Pa.", "limits": "There is no silicon channel, gate metal or fixed charge, and the layer was put at the interface by hand. The potentials have no explicit long-range electrostatics. PET-MAD's energies favour large dipoles more than r²SCAN's do, so it probably exaggerates differences between layers. The slab's free faces can set its gap. The melt's height is fixed by an assumed volume for each oxide, which the added thickness mostly repeats.", "note": "This is one small glass. Its step scatters from glass to glass by 0.6 to 1.2 V, depending on the layer, so only the mean of many is a prediction. A state's shares are as the DFT code divides it among the atoms, and another division would give other shares.", "zero_of_the_shifts": "The blank only adds HfO₂ to HfO₂, which should shift nothing, yet its vacuum step lies 0.26 ± 0.05 V from that of the stack with no layer, for an unknown cause. So the zero of these shifts is unsure by about that much, and those from the blank were mostly more negative than the measured ones.", "threshold_shift_of_all_cells_V": {"mean": -0.263, "standard_error": 0.056, "cells": 127, "mean_from_the_stack_with_no_layer": 0.001}, "r2SCAN": {"vacuum_step_hafnia_less_silica_eV": -0.784, "slab_gap_eV": 2.841, "highest_filled_state_shares": {"Si": 0.0, "O": 0.87, "Hf": 0.03, "Pa": 0.09}, "lowest_empty_state_shares": {"Si": 0.0, "O": 0.11, "Hf": 0.0, "Pa": 0.88}, "threshold_shift_V": -1.057, "largest_force_left_eV_per_angstrom": 0.084, "dopants": {"Pa": {"effective_coordination_number": 5.34, "oxygen_bond_angstrom": 2.171, "share_of_its_oxygens_on_Si": 0.34, "share_of_its_oxygens_on_Hf": 0.49}}, "Si_O_Si_bridges": 39, "oxygens_on_one_Si": 17, "O_O_bonds": 0}, "structure_from_the_learned_potentials": {"cell_angstrom": [10.5, 10.5, 30.0], "elements": "Si O O O O Si Si O O O Si O Si O O Si Si O Si Si O O O O O O O Si O O Si O O O O O O O Si O Si Si O O Si O Si O O O O Si O O O O Si O O O Si O O Si O O Si O O Si Si Si O O O O Hf O O Hf Hf O O O O O Hf O O O O O Hf O O O Hf O O O O O O Hf O O Hf Hf Hf O O O O O Hf O O Hf Hf Hf O O Hf O O Hf O O O O Hf Hf O O Hf O Hf O Hf Hf O Hf Hf O Pa O O O O O O Pa O O Pa O O O O O O Pa O Pa O O O Pa Pa Pa O O", "tags": "1111101001001000110101010100110100111100100110101001001000011110010110111121112112111211121211222122111121221212211111122222212121221122221222221111111111111111111111111111", "positions_angstrom": [[0.626, 1.249, 11.092], [8.142, 7.76, 13.159], [3.492, 0.702, 12.266], [10.281, 8.716, 12.024], [10.221, 4.148, 12.231], [1.683, 9.349, 5.984], [9.137, 6.928, 9.622], [3.358, 4.165, 8.579], [4.925, 0.256, 5.741], [8.352, 8.068, 10.408], [9.61, 0.079, 6.168], [5.833, 0.377, 8.208], [2.613, 3.835, 16.118], [0.012, 7.313, 8.86], [5.95, 8.423, 5.412], [5.747, 9.278, 8.478], [8.308, 2.346, 10.044], [1.314, 6.28, 12.495], [7.364, 8.308, 6.256], [7.3, 0.987, 12.232], [2.105, 6.207, 7.827], [0.326, 0.789, 12.64], [8.967, 1.576, 5.99], [8.928, 9.009, 17.572], [4.511, 8.769, 7.532], [5.281, 8.753, 9.949], [7.072, 8.589, 7.839], [4.584, 9.181, 5.938], [9.741, 1.807, 10.503], [1.747, 2.4, 11.29], [1.116, 0.447, 8.289], [6.001, 1.09, 13.149], [8.209, 4.13, 6.68], [3.106, 8.949, 5.26], [7.594, 4.981, 12.818], [3.352, 8.403, 11.888], [7.069, 1.608, 10.758], [7.819, 10.003, 11.961], [8.014, 2.541, 6.912], [8.266, 6.064, 8.58], [8.67, 8.648, 11.925], [0.682, 6.831, 7.455], [0.907, 7.991, 6.377], [0.086, 6.637, 17.828], [9.557, 1.732, 16.624], [1.533, 2.036, 8.274], [9.685, 1.159, 13.77], [8.243, 2.182, 8.484], [1.451, 5.021, 10.145], [2.145, 10.183, 7.296], [6.48, 2.259, 6.504], [3.348, 2.058, 11.397], [10.131, 0.107, 7.725], [10.202, 5.732, 6.799], [8.446, 1.882, 12.982], [7.892, 6.78, 6.087], [8.597, 5.654, 7.031], [3.987, 2.076, 7.314], [8.492, 9.428, 5.848], [9.583, 5.946, 10.927], [0.629, 5.303, 11.49], [3.615, 6.566, 9.905], [8.171, 3.893, 10.472], [5.31, 1.259, 6.945], [0.48, 10.253, 5.29], [3.731, 1.891, 9.829], [3.064, 2.584, 8.512], [1.109, 0.157, 9.931], [5.497, 6.796, 11.706], [2.675, 5.5, 9.147], [4.404, 7.651, 10.873], [8.716, 4.633, 11.778], [7.175, 2.637, 20.542], [0.1, 0.565, 17.113], [2.005, 9.318, 22.926], [9.445, 8.421, 19.966], [8.867, 1.667, 20.702], [3.798, 2.676, 20.705], [9.004, 9.318, 22.924], [6.442, 6.633, 13.423], [3.462, 9.575, 19.277], [3.755, 8.992, 24.738], [7.093, 7.86, 20.603], [0.056, 7.889, 15.038], [0.004, 2.884, 20.511], [2.001, 1.345, 22.724], [2.226, 6.806, 20.595], [0.339, 5.828, 20.926], [3.798, 5.388, 21.067], [5.504, 4.066, 22.924], [6.532, 7.946, 17.955], [9.005, 4.07, 22.928], [5.563, 1.5, 20.51], [8.913, 0.44, 19.16], [3.754, 1.299, 24.678], [0.253, 6.551, 24.689], [3.756, 10.431, 23.208], [6.206, 3.001, 15.708], [7.255, 6.55, 24.684], [2.006, 4.07, 22.923], [3.883, 10.424, 17.398], [5.181, 2.48, 18.567], [3.788, 0.112, 20.954], [3.844, 4.1, 19.167], [0.257, 3.74, 24.738], [7.274, 0.096, 21.122], [5.504, 7.845, 24.314], [0.253, 10.433, 23.209], [5.605, 6.52, 20.617], [7.253, 3.74, 24.74], [7.242, 5.419, 21.192], [0.254, 8.993, 24.737], [9.002, 1.346, 22.728], [2.345, 5.761, 18.931], [0.165, 9.779, 18.991], [3.109, 3.808, 14.58], [5.833, 10.477, 19.028], [8.862, 6.605, 20.626], [7.564, 9.315, 19.32], [9.004, 7.846, 24.315], [9.006, 6.597, 22.73], [3.756, 6.55, 24.686], [5.504, 2.594, 24.314], [5.502, 1.345, 22.728], [0.254, 1.3, 24.681], [1.828, 1.817, 20.583], [7.252, 8.991, 24.739], [7.294, 6.941, 15.513], [5.502, 6.593, 22.731], [9.185, 10.224, 14.337], [9.004, 2.594, 24.314], [2.003, 7.847, 24.318], [4.109, 7.857, 20.174], [2.62, 7.322, 14.661], [0.255, 5.185, 23.215], [5.505, 9.316, 22.922], [3.755, 5.183, 23.213], [7.255, 1.299, 24.685], [2.118, 0.409, 16.547], [7.255, 5.182, 23.212], [2.003, 6.597, 22.733], [2.005, 2.595, 24.31], [7.256, 10.433, 23.211], [3.754, 3.741, 24.738], [0.198, 4.506, 18.71], [4.298, 1.315, 15.125], [2.267, 10.016, 14.716], [10.059, 2.038, 15.062], [5.352, 5.456, 14.646], [1.98, 3.261, 19.034], [1.543, 9.061, 17.468], [5.826, 1.158, 16.952], [5.399, 8.34, 13.937], [9.687, 3.065, 17.51], [5.087, 3.295, 14.07], [0.283, 0.316, 21.023], [3.854, 4.378, 17.052], [3.84, 7.45, 17.083], [2.181, 2.345, 16.521], [5.427, 5.461, 18.901], [1.351, 4.834, 16.376], [4.419, 10.077, 13.86], [8.034, 1.156, 16.655], [5.542, 6.468, 16.877], [1.705, 8.61, 19.951], [4.214, 3.231, 12.1], [6.279, 9.962, 15.732], [8.305, 8.825, 15.662], [1.424, 8.285, 13.32], [1.587, 7.054, 16.581], [8.854, 5.289, 19.134], [1.931, 0.558, 19.024]]}, "structure_after_r2SCAN": {"cell_angstrom": [10.5, 10.5, 30.0], "elements": "Si O O O O Si Si O O O Si O Si O O Si Si O Si Si O O O O O O O Si O O Si O O O O O O O Si O Si Si O O Si O Si O O O O Si O O O O Si O O O Si O O Si O O Si O O Si Si Si O O O O Hf O O Hf Hf O O O O O Hf O O O O O Hf O O O Hf O O O O O O Hf O O Hf Hf Hf O O O O O Hf O O Hf Hf Hf O O Hf O O Hf O O O O Hf Hf O O Hf O Hf O Hf Hf O Hf Hf O Pa O O O O O O Pa O O Pa O O O O O O Pa O Pa O O O Pa Pa Pa O O", "tags": "1111101001001000110101010100110100111100100110101001001000011110010110111121112112111211121211222122111121221212211111122222212121221122221222221111111111111111111111111111", "positions_angstrom": [[0.74, 1.255, 11.05], [8.126, 7.707, 13.166], [3.612, 0.668, 12.219], [10.354, 8.493, 11.99], [10.267, 4.07, 12.2], [1.683, 9.349, 5.984], [9.157, 6.889, 9.626], [3.358, 4.165, 8.579], [4.925, 0.256, 5.741], [8.342, 7.989, 10.426], [9.61, 0.079, 6.168], [5.833, 0.377, 8.208], [2.718, 3.342, 16.096], [0.012, 7.313, 8.86], [5.95, 8.423, 5.412], [5.747, 9.278, 8.478], [8.398, 2.33, 10.034], [1.465, 6.134, 12.379], [7.364, 8.308, 6.256], [7.462, 0.908, 12.242], [2.105, 6.207, 7.827], [0.496, 0.703, 12.555], [8.967, 1.576, 5.99], [9.126, 8.453, 17.515], [4.511, 8.769, 7.532], [5.303, 8.733, 9.951], [7.072, 8.589, 7.839], [4.584, 9.181, 5.938], [9.862, 1.848, 10.467], [1.859, 2.41, 11.289], [1.116, 0.447, 8.289], [6.123, 0.962, 13.102], [8.209, 4.13, 6.68], [3.106, 8.949, 5.26], [7.687, 4.914, 12.826], [3.498, 8.376, 11.941], [7.214, 1.559, 10.792], [7.95, 9.929, 11.93], [8.014, 2.541, 6.912], [8.266, 6.064, 8.58], [8.743, 8.541, 11.928], [0.682, 6.831, 7.455], [0.907, 7.991, 6.377], [0.494, 6.246, 17.98], [9.882, 1.218, 16.595], [1.533, 2.036, 8.274], [9.898, 0.952, 13.736], [8.243, 2.182, 8.484], [1.42, 4.948, 10.045], [2.145, 10.183, 7.296], [6.48, 2.259, 6.504], [3.467, 2.054, 11.386], [10.131, 0.107, 7.725], [10.202, 5.732, 6.799], [8.616, 1.711, 13.054], [7.892, 6.78, 6.087], [8.597, 5.654, 7.031], [3.987, 2.076, 7.314], [8.492, 9.428, 5.848], [9.632, 5.894, 10.919], [0.671, 5.191, 11.427], [3.618, 6.541, 9.937], [8.208, 3.872, 10.452], [5.31, 1.259, 6.945], [0.48, 10.253, 5.29], [3.782, 1.893, 9.804], [3.064, 2.584, 8.512], [1.176, 0.135, 9.91], [5.602, 6.756, 11.67], [2.675, 5.5, 9.147], [4.479, 7.594, 10.87], [8.773, 4.587, 11.756], [7.554, 2.104, 20.377], [0.398, -0.028, 16.894], [2.39, 8.774, 22.782], [9.787, 7.928, 19.9], [9.251, 1.145, 20.568], [4.19, 2.15, 20.609], [9.388, 8.774, 22.781], [6.469, 6.488, 13.451], [3.791, 8.984, 19.112], [4.14, 8.448, 24.595], [7.474, 7.343, 20.556], [0.132, 7.572, 15.064], [0.398, 2.351, 20.459], [2.386, 0.801, 22.581], [2.604, 6.264, 20.479], [0.7, 5.264, 20.808], [4.184, 4.85, 20.925], [5.889, 3.522, 22.781], [6.667, 7.431, 18.047], [9.39, 3.526, 22.784], [5.937, 0.99, 20.376], [9.304, -0.085, 19.039], [4.139, 0.755, 24.535], [0.638, 6.007, 24.546], [4.141, 9.887, 23.064], [6.426, 2.606, 15.636], [7.639, 6.006, 24.54], [2.39, 3.526, 22.779], [4.242, 9.906, 17.286], [5.475, 1.98, 18.428], [4.138, -0.423, 20.761], [4.177, 3.566, 19.072], [0.642, 3.196, 24.594], [7.639, -0.422, 20.983], [5.889, 7.301, 24.171], [0.638, 9.889, 23.065], [5.986, 5.999, 20.476], [7.638, 3.196, 24.596], [7.609, 4.892, 21.039], [0.638, 8.449, 24.594], [9.387, 0.802, 22.584], [2.68, 5.18, 18.843], [0.495, 9.215, 18.871], [3.11, 3.377, 14.525], [6.287, 10.068, 18.83], [9.23, 6.101, 20.518], [7.896, 8.808, 19.264], [9.388, 7.302, 24.172], [9.39, 6.053, 22.587], [4.14, 6.006, 24.543], [5.888, 2.05, 24.17], [5.887, 0.801, 22.584], [0.639, 0.756, 24.537], [2.234, 1.229, 20.455], [7.637, 8.447, 24.595], [7.352, 6.779, 15.444], [5.887, 6.049, 22.587], [9.539, 9.939, 14.181], [9.389, 2.05, 24.17], [2.388, 7.303, 24.175], [4.451, 7.327, 20.112], [2.604, 6.923, 14.626], [0.64, 4.641, 23.072], [5.89, 8.772, 22.779], [4.14, 4.639, 23.07], [7.64, 0.754, 24.542], [2.475, -0.066, 16.465], [7.64, 4.638, 23.069], [2.388, 6.053, 22.59], [2.389, 2.05, 24.167], [7.64, 9.888, 23.068], [4.139, 3.196, 24.595], [0.548, 3.943, 18.733], [4.491, 0.923, 15.136], [2.525, 9.666, 14.532], [10.299, 1.752, 15.07], [5.472, 5.145, 14.617], [2.341, 2.695, 18.979], [1.872, 8.574, 17.298], [6.125, 0.709, 16.832], [5.255, 8.033, 14.04], [9.996, 2.425, 17.638], [5.141, 3.005, 14.145], [0.676, -0.242, 20.875], [4.054, 3.868, 16.897], [4.048, 6.951, 17.116], [2.31, 1.859, 16.502], [5.753, 4.919, 18.756], [1.47, 4.325, 16.458], [4.568, 9.848, 13.601], [8.385, 0.572, 16.538], [5.812, 6.034, 16.841], [2.064, 8.044, 19.776], [4.392, 3.164, 12.107], [6.622, 9.608, 15.542], [8.612, 8.604, 15.573], [1.433, 8.023, 13.391], [1.841, 6.552, 16.606], [9.229, 4.759, 19.037], [2.27, 0.007, 18.841]]}, "run_times": ["melt and quench of 2 cells with the learned potential PET-MAD, 64 runs (172 atoms): 2,159 to 5,336 s each on 4 vCPUs (AMD EPYC, Intel Xeon).", "r²SCAN relaxation, 128 runs (172 atoms): 265 to 5,356 s each on 16 vCPUs (AMD EPYC, Intel Xeon).", "HSE06 single point, 4 runs (172 atoms): 489 to 1,378 s each on 16 vCPUs (AMD EPYC, Intel Xeon)."]}